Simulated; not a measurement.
{"property": "capture of carriers at a defect's level", "host": "anatase TiO₂", "formula": "TiO2", "space_group": "I4_1/amd", "defect": "Fe on a site of Ti", "symbol": "Fe_Ti", "level": "(+1/0)", "series": ["Capture at the levels of Fe_Ti in anatase TiO₂", "Capture at the (+1/0) level of Fe_Ti in anatase TiO₂, alone and with a neighbouring defect", "Capture at the (+1/0) level of defects on a site of Ti in anatase TiO₂", "Capture at the (+1/0) level of Fe on a cation's site, in several hosts"], "method": "Every value is calculated by DFT, and not measured, in our plane-wave PAW DFT code. Each is under its method's name: the screened hybrid HSE06; DD-r²SCAN, which is r²SCAN with a share of 1/ε∞ = 0.166 of unscreened exact exchange; the middle-range hybrid HISS; or plain r²SCAN, whose gap is too narrow. The cell has 162 sites, on r²SCAN's lattice, with one mean-value k-point and smooth cutoffs centred on 510 eV (HSE06 and HISS) and 540 eV (DD-r²SCAN and r²SCAN). Each charge's start came from a search of many sites, shapes and spins in r²SCAN and HSE06. HSE06 relaxed those starts. To find two states that a downhill path joins, one charge's structure is then given the other charge and relaxed. Each method relaxed both states at those spins, and followed each along the line through the minima, with closed shells kept unpolarised. Lower electronic states were searched for at both minima's structures, and not at the other points. The points take a looser SCF tolerance than the default, which moved a test's energy by under 0.2 meV. Where the carrier leaves its orbital on the defect, the difference of the two curves is extended as a straight line. Levels have Kumagai and Oba's correction (Phys. Rev. B 89, 195205), and count from that method's own band edges. The ions beyond the cell are added, as a second vibration that a point charge displaces, to the relaxation energies, Huang–Rhys factors, light, barriers and cross-sections. Cross-sections follow Alkauskas, Yan and Van de Walle (Phys. Rev. B 90, 075202), on each method's anharmonic curves. All take HSE06's electron–phonon coupling with the bands within 26 meV of the edge, uncorrected for the cell's charge, and a point charge's Sommerfeld factor at HSE06's harmonic mean mass. That analysis is by our own code. There is no spin–orbit coupling, dispersion term, vibrational entropy or narrowing of the gap by vibrations.", "lab_check": {"result": "This kind missed most of the marks that were set before it was compared with measurements. Only its levels passed. The figures are HSE06's, mostly for Si, Ge and GaN, and no gate oxide or silicon nitride was checked.", "levels": "Passed in HSE06 and DD-r²SCAN, and missed in the other two. 55 of 57 were found, and missed by 0.13 eV on average (10% of the gap), and by up to 0.67. DD-r²SCAN's missed by 0.13, HISS's by 0.18 and r²SCAN's by 0.28. Differences within a host missed by 0.14 eV, which is 90% of their mean size, though those over 0.2 eV had the right sign in 93% of pairs. The only three in oxides (Ga₂O₃ and ZnO) were all about 0.4 eV too shallow (34 to 71% of their depth). HSE06's gaps of GaN and AlN are 8% too narrow, and the other hybrids' 5 to 16% too wide. Oxides' gaps may be further off.", "relaxation_energies": "Missed. 20 were too large by 0.17 eV on average (53% of the measured mean), as an offset and not a factor, and the other hybrids' were larger still. In GaN about 0.07 eV of that comes from how the measured ones are defined. Changes within a host were good to 28%, and those over 0.1 eV had the right sign in 96% of pairs. Ten phonon energies were 37% too low, largely as they leave out the ions beyond the cell.", "light": "Missed. All 16 energies were too low, by 0.45 eV on average (17%; DD-r²SCAN's missed by 12% and HISS's by 11%) and by up to 1.3 in ZnO, though changes over 0.2 eV within a host all had the right sign. Ten widths in GaN were within 11% on average, but their order was unreliable.", "cross_sections": "Missed badly. 30 of 44 got a value. The 16 that release under three times their relaxation energy were off by a median factor of 10, and by up to 10⁵. The other 14 were off by a median factor of about 6,000, and by up to 10¹⁰ or more, nearly all too low, as were all 7 at attractive centres.", "barriers": "Missed. The cross-sections' own had a value for only 11, which missed by 0.02 eV on average, or as much as their size. Of the 16 classical barriers on the curves, 8 were under 0.1 eV, and the rest were 0.12 to 2.3 eV. So a high barrier or a small cross-section here doesn't show that the real capture is slow."}, "known_error": "A random sample, of 69 levels of 25 defects, was repeated in HSE06 in a cell about twice as large, at one k-point. In gaps over 2 eV the levels moved by 0.3% of the gap on average, the relaxation energies by 1.5% of their mean and the barriers by 5% of theirs. In narrower gaps those were 1.3%, 7% and 27%, the last mostly in a few cases. Cross-sections typically moved under twofold, but at worst by over 10⁵ (in Ge). By the later, fuller set of those repeats, about one in nine distances between the minima, and one in seven Huang–Rhys factors, moved by 10% or more. Searching 26 crossings in all coordinates changed their barriers by about 20% of their mean, and lowered 5 by over 0.1 eV. In a small cell, VASP's HSE06 repeated 172 sums of the two relaxation energies to 0.3% of their mean in the wider gaps, and to 0.5% in the narrower. In one more it ended in another electronic state, and was 55% higher. A barrier that rests on an extended curve is rough. Searching 47 defects again, with three times the random moves, found a state that was over 0.1 eV lower at 5 of their 154 stable charges (3%), all in oxides.", "definitions": "Q is the mass-weighted distance along the straight line from the higher charge's minimum (x = 0) to the lower's (x = 1). A charge's relaxation energy is its energy at the other's structure above its own minimum. Its phonon energy is from the cell's curvature along Q about that minimum, and its Huang–Rhys factor counts the phonons in its relaxation. A barrier on the curves is the least classical energy at which the two states meet, with the carrier at its band's edge. Tunnelling or a crossing off the line can make a real activation energy far lower, and a repulsive centre's field adds to it. Marcus's is (released − λ)²/4λ, for the mean relaxation energy λ, where the two are within twofold. A capture is inverted if it releases more than the final charge's relaxation energy. Light's energies are vertical ones, between the level and that band's edge. They're given where they lie in the gap and both charges keep the carrier on the defect, and don't show that it glows. A width is at half height, for a Gaussian. It takes one vibration along the line for all those in the cell, and so is narrower than they would give wherever soft and stiff ones both take part. A cross-section is for direct capture by many phonons alone, into one final structure, and is the coefficient over √(3kT/m), with the density-of-states mass. It leaves out capture through excited or hydrogen-like states, other vibrations, Auger capture and light, so a real one can be far larger. The carrier is taken to be in its band, though many oxides trap holes by themselves. A host's atom between the sites, with an empty site beside it, has sometimes just swung aside by about 1 Å, with its bonds whole. A small v is a vacancy.", "notes_with_values_in_HSE06_unless_they_name_another_method": ["In this host HSE06 traps a hole with no defect, about 0.51 eV from its band's edge. So a defect binds one only by as much as its level is deeper than that.", "Some of these results are doubtful; see the notes after them."], "band_gap_eV": {"HSE06": 3.68, "DD-r²SCAN": 3.97, "HISS": 4.47, "r²SCAN": 2.52}, "level_above_valence_band_eV": {"HSE06": 0.9, "DD-r²SCAN": 1.05, "HISS": 1.02, "r²SCAN": 0.91}, "distance_between_the_minima_u½Å": {"HSE06": 1.46, "DD-r²SCAN": 1.42, "HISS": 1.48, "r²SCAN": 1.36}, "longest_move_of_an_atom_Å": {"HSE06": 0.11, "DD-r²SCAN": 0.11, "HISS": 0.12, "r²SCAN": 0.1}, "part_of_each_relaxation_energy_from_ions_beyond_the_cell_eV": 0.24, "states": [{"charge": 1, "net_spin_μB": 3, "structure_in_HSE06": "One Fe lies on a 6-fold site of Ti, with 6 O at 1.85 to 1.87 Å.", "relaxation_energy_eV": {"HSE06": 0.91, "DD-r²SCAN": 0.9, "HISS": 0.98, "r²SCAN": 0.82}, "phonon_energy_meV": {"HSE06": 53, "DD-r²SCAN": 54, "HISS": 55, "r²SCAN": 52}, "Huang_Rhys_factor": {"HSE06": 15.0, "DD-r²SCAN": 15.0, "HISS": 16.0, "r²SCAN": 13.0}}, {"charge": 0, "net_spin_μB": 4, "structure_in_HSE06": "One Fe lies on a 6-fold site of Ti, with 6 O at 1.83 to 1.97 Å.", "relaxation_energy_eV": {"HSE06": 1.11, "DD-r²SCAN": 1.1, "HISS": 1.21, "r²SCAN": 0.94}, "phonon_energy_meV": {"HSE06": 59, "DD-r²SCAN": 60, "HISS": 61, "r²SCAN": 57}, "Huang_Rhys_factor": {"HSE06": 17.0, "DD-r²SCAN": 17.0, "HISS": 18.0, "r²SCAN": 15.0}}], "electron_capture": {"reaction": "Fe_Ti(+1) + e⁻ → Fe_Ti(0)", "centre": "attractive", "energy_released_eV": {"HSE06": 2.78, "DD-r²SCAN": 2.92, "HISS": 3.44, "r²SCAN": 1.62}, "barrier_rests_on_an_extended_curve_in": "HSE06, DD-r²SCAN, HISS and r²SCAN", "Marcus's_barrier_eV": {"HSE06": 0.78, "DD-r²SCAN": 0.92, "HISS": 1.26, "r²SCAN": 0.16}, "emitted_light_eV": {"HSE06": 1.67, "DD-r²SCAN": 1.82, "HISS": 2.23, "r²SCAN": 0.68}, "its_width_at_0_K_eV": {"HSE06": 0.67, "DD-r²SCAN": 0.67, "HISS": 0.7}, "absorbed_light_that_frees_the_carrier_eV": {"DD-r²SCAN": 3.81, "HISS": 4.42, "r²SCAN": 2.44}, "doubts_on_the_cross_section": "The coupling along the line is very weak, as it is where symmetry forbids it, so other vibrations, or a band just past the edge, may carry the capture. An attractive centre often captures much faster through its hydrogen-like states.", "direct_multiphonon_cross_section_at_300_K_cm²": {"HSE06": 2.9e-23, "DD-r²SCAN": 8.1e-24, "HISS": "under 1e-24", "r²SCAN": 1.1e-19}, "in_HSE06": {"coupling_eV_per_u½Å": 0.0003, "coupling_taken_at": "Fe_Ti(0)", "Sommerfeld_factor_at_300_K": 2.9, "coefficient_at_300_K_cm³_per_s": 3.7e-16, "cross_section_cm²": {"150 K": 1.7e-23, "450 K": 9.3e-23}, "its_activation_energy_near_300_K_eV": 0.06}}, "hole_capture": {"reaction": "Fe_Ti(0) + h⁺ → Fe_Ti(+1)", "centre": "neutral", "energy_released_eV": {"HSE06": 0.9, "DD-r²SCAN": 1.05, "HISS": 1.02, "r²SCAN": 0.91}, "barrier_rests_on_an_extended_curve_in": "DD-r²SCAN, HISS and r²SCAN", "barrier_on_the_curves_eV": {"HSE06": 0.0, "DD-r²SCAN": 0.01, "HISS": 0.0, "r²SCAN": 0.0}, "Marcus's_barrier_eV": {"HSE06": 0.0, "DD-r²SCAN": 0.0, "HISS": 0.0, "r²SCAN": 0.0}, "emitted_light_eV": {"DD-r²SCAN": 0.16, "r²SCAN": 0.09}, "absorbed_light_that_frees_the_carrier_eV": {"HSE06": 2.01, "DD-r²SCAN": 2.15, "HISS": 2.23, "r²SCAN": 1.84}, "direct_multiphonon_cross_section_at_300_K_cm²": {"HSE06": 1.1e-16, "DD-r²SCAN": 9.1e-17, "HISS": 1.1e-16, "r²SCAN": 9.4e-17}, "its_range_among_the_hybrids_in_decades": 0.1, "in_HSE06": {"coupling_eV_per_u½Å": 0.0041, "coupling_taken_at": "Fe_Ti(+1)", "Sommerfeld_factor_at_300_K": 1.0, "coefficient_at_300_K_cm³_per_s": 1e-09, "cross_section_cm²": {"150 K": 1.6e-16, "450 K": 8.1e-17}, "its_activation_energy_near_300_K_eV": -0.02}}, "agreement_between_methods": {"the_level_lies": {"in the gap's lower half": "HSE06, DD-r²SCAN, HISS and r²SCAN"}, "the_lower_barrier_on_the_curves_is": {"the hole's": "HSE06, DD-r²SCAN, HISS and r²SCAN"}, "the_electron's_capture_is": {"inverted": "HSE06, DD-r²SCAN, HISS and r²SCAN"}, "the_hole's_capture_is": {"not inverted": "HSE06", "inverted": "DD-r²SCAN, HISS and r²SCAN"}, "range_of_λ_among_the_hybrids_as_percent_of_its_mean": 9}, "atoms_in_HSE06": {"orbital_that_takes_the_carrier": "By Löwdin's projections at x = 0.5 and one k-point, which can make like atoms differ, it has 27% on Fe1 (mostly d), 13% on O3 (mostly p), 13% on O4 (mostly p), 12% on O5 (mostly p) and 12% on O6 (mostly p), and 2% on the half of the atoms that is furthest from the defect.", "bonds_and_near_distances_that_change_most_Å_from_+1_to_0": ["Ti4–O3 2.025 → 1.899", "O4–Ti3 2.021 → 1.899", "O3–Fe1 1.852 → 1.970", "O4–Fe1 1.856 → 1.970", "Ti2–O5 2.010 → 1.897", "Ti1–O6 2.004 → 1.897"], "columns": "atom | place at x = 0, in Å from the defect's middle | move to x = 1, in Å | moments at x = 0 and 1, in μB | Bader charges likewise", "nearest_atoms": ["Fe1 | 0.00 0.00 0.00 | -0.01 0.00 0.00 | 2.79 3.50 | 2.08 2.06", "O1 | 0.00 0.00 -1.85 | 0.00 0.00 0.02 | 0.02 0.02 | -1.08 -1.11", "O2 | -0.01 0.00 1.85 | 0.00 0.00 -0.02 | 0.02 0.02 | -1.08 -1.11", "O3 | 1.82 0.00 0.35 | 0.11 0.00 0.04 | 0.03 0.08 | -1.10 -1.18", "O4 | -0.01 -1.82 -0.36 | 0.00 -0.10 -0.04 | 0.03 0.08 | -1.10 -1.18", "O5 | -0.01 1.83 -0.36 | 0.00 0.10 -0.04 | 0.03 0.08 | -1.10 -1.18", "O6 | -1.83 0.01 0.36 | -0.10 0.00 0.04 | 0.03 0.08 | -1.11 -1.18", "Ti1 | -3.79 0.00 -0.05 | 0.01 0.00 0.02 | 0.01 0.02 | 2.45 2.44", "Ti2 | 0.00 3.80 0.05 | 0.00 -0.02 -0.02 | 0.01 0.02 | 2.45 2.44", "Ti3 | 0.00 -3.80 0.05 | 0.00 0.03 -0.02 | 0.00 0.02 | 2.45 2.45", "Ti4 | 3.80 0.00 -0.05 | -0.03 0.00 0.02 | 0.00 0.02 | 2.45 2.44"]}, "curves_in_HSE06": {"columns": "x | Q in u½Å | the cell's energy in eV above its own minimum, of Fe_Ti(+1) | of Fe_Ti(0). Brackets mark a point that the curve leaves out, as one charge's electrons are changing their state there or before it, and a dash one that wasn't obtained.", "points": ["-1.77 | -2.58 | 2.630 | –", "-1.33 | -1.95 | 1.423 | –", "-0.90 | -1.31 | 0.616 | –", "-0.45 | -0.66 | 0.148 | (1.710)", "0.00 | 0.00 | 0.000 | 0.867", "0.25 | 0.36 | 0.044 | 0.488", "0.50 | 0.73 | 0.172 | 0.218", "0.75 | 1.09 | 0.381 | 0.055", "1.00 | 1.46 | 0.663 | 0.000", "1.40 | 2.04 | (1.068) | 0.144", "1.81 | 2.64 | – | 0.609", "2.22 | 3.24 | – | 1.414", "2.63 | 3.84 | – | 2.618"]}, "host_crystal": {"primitive_cell_Å": ["-3.7775 0.0000 0.0000", "0.0000 -3.7775 0.0000", "1.8888 1.8888 4.7904"], "supercell_matrix": [[2, -1, 2], [1, -2, -2], [4, 1, 1]], "nearest_image_Å": 12.8, "means_over_directions_in_r²SCAN": {"optical_permittivity": 6.02, "static_permittivity": 47.8, "mean_longitudinal_optical_phonon_meV": 100}, "masses_of_one_band_and_valley_in_HSE06": {"electron": {"density_of_states": 0.86, "harmonic_mean": 0.61}, "hole": {"density_of_states": 1.5, "harmonic_mean": 1.4}}}, "notes_on_the_results": {"notes_with_values_in_HSE06_unless_they_name_another_method": ["The search for starts, in HSE06 or r²SCAN, met a state well under its own lowest Fe_Ti(+1), at this charge or another, in which the host had rearranged further or another defect had formed. That state wasn't taken as a start.", "With no defect, this host traps two holes in HSE06 as an O–O bond, and this level is little deeper than that, if at all. "]}, "run_times": ["HSE06 relaxation and search for lower electronic states in our DFT code, 3 runs (162 atoms): 34 to 62 s each on one H100.", "HSE06 in our DFT code: both charges' relaxations, the points of both curves, and the searches for lower electronic states (162 atoms): 289 s on one H100.", "HSE06 relaxation of the perfect supercell, and band edges in the primitive cell, in our DFT code (162 atoms): 15 s on one H100.", "HSE06 electron–phonon couplings with the band edges in our DFT code (162 atoms): 214 s on one H100.", "DD-r²SCAN in our DFT code: both charges' relaxations, the points of both curves, and the searches for lower electronic states (162 atoms): 310 s on one H100.", "DD-r²SCAN relaxation of the perfect supercell, and band edges in the primitive cell, in our DFT code (162 atoms): 18 s on one H100.", "HISS in our DFT code: both charges' relaxations, the points of both curves, and the searches for lower electronic states (162 atoms): 478 s on one H100.", "HISS relaxation of the perfect supercell, and band edges in the primitive cell, in our DFT code (162 atoms): 43 s on one H100.", "r²SCAN in our DFT code: both charges' relaxations, the points of both curves, and the searches for lower electronic states (162 atoms): 2,099 s on 32 vCPUs (AMD EPYC 9755).", "r²SCAN relaxation of the perfect supercell, and band edges in the primitive cell, in our DFT code (162 atoms): 27 s on 32 vCPUs (AMD EPYC 9755)."]}